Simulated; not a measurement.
{"formula": "Ti3CrNi12", "space_group": "P4/mmm", "property": "orbital make-up of the electronic states", "method": {"name": "r²SCAN, with Löwdin's projections of the states", "program": "our DFT code", "known_error": "In our tests on 61 crystals, our DFT code and VASP agreed within 0.05 eV on a centre and 1 point on a share nine times in ten, but another choice of orbitals often changes a share by 10 to 60% of itself, and typically moves a centre by 0.1 eV, or by 0.3 for an early metal's d and 0.7 for a metal's p."}, "notes": ["Our DFT code projects the states on free atoms' orbitals, made orthogonal by Löwdin's method, and our own script averages over energy, so counts and shares are approximate.", "A shell's centre is the mean energy of the middle 80% of its filled states, over all its element's atoms, and its marks are the means around their 10% and 90% points. Its count includes its share of the bonds, so a formally empty shell has one too.", "Energies are from the Fermi level, and states are counted down to −12 eV, or −17 for Ti 3d and Cr 3d. A shell may have gaps between its marks, so its centre is a mean and needn't be a level. Weight in a distant band can pull a mark far out, and the centre too.", "Densities of states are of both spins, and are converged to about 5%, except beside narrow peaks and in dips. Those at the Fermi level are averaged over about 0.1 eV, so beside a steep edge they take in its tail.", "The rest of the states lies in shells that aren't named, such as most elements' outer s, or in no orbital, as between the atoms. Most metals' empty p shells aren't projected on, so their neighbours' counts and shares take in part of that weight.", "The remaining notes are on the crystal's structure and ground state.", "r²SCAN puts the magnetic metals Cr, Fe and Co too low in energy beside many of their compounds, so one that has been made can seem unstable, most of all where that element is among its competing phases.", "r²SCAN can give a metal moments that are too large, or that the real one lacks, and can choose the wrong order."], "caution": "The crystal's structure or ground state is in some doubt; see the notes after the results.", "values": {"filled_shells": {"Ti 3d": {"electrons_per_atom": 3.0, "centre_eV": -2.95, "lower_mark_eV": -4.8, "upper_mark_eV": -1.0}, "Cr 3d": {"electrons_per_atom": 5.1, "centre_eV": -2.31, "lower_mark_eV": -4.5, "upper_mark_eV": -0.3}, "Ni 3d": {"electrons_per_atom": 8.8, "centre_eV": -2.24, "lower_mark_eV": -3.9, "upper_mark_eV": -0.8}}, "states_at_the_fermi_level_per_eV_per_atom": 0.57, "mean_states_per_eV_per_atom_in_ranges_from_the_fermi_level": {"−1.5 to 0 eV": 1.46, "−0.3 to 0 eV": 0.62, "0 to 0.3 eV": 0.35, "0 to 1.5 eV": 0.99}, "shares_at_the_fermi_level_percent": {"Ni 3d": 51, "Cr 3d": 33, "Ti 3d": 8, "the rest": 7}, "states_at_the_fermi_level_per_eV_per_atom_of_its_element": {"Ti 3d": 0.24, "Cr 3d": 3.03, "Ni 3d": 0.39}}, "structure": {"cell": {"a": 3.562, "c": 14.256}, "sites": [["Ti", "1a", 0, 0, 0], ["Ti", "2g", 0, 0, 0.2524], ["Cr", "1b", 0, 0, 0.5], ["Ni", "1c", 0.5, 0.5, 0], ["Ni", "1d", 0.5, 0.5, 0.5], ["Ni", "2h", 0.5, 0.5, 0.2502], ["Ni", "4i", 0, 0.5, 0.1251], ["Ni", "4i", 0, 0.5, 0.3757]], "relaxed_in": "r²SCAN", "starting_structure": "a calculated one from the Alexandria database"}, "ground_state": {"method": "r²SCAN", "program": "our DFT code", "energy_above_hull_meV_per_atom": 23, "magnetic_order": "ferromagnetic", "kind_of_order_is_decided_in_this_method": false}, "notes_on_the_results": {"notes": ["Within 1.5 eV of the Fermi level the density of states, per eV and atom and averaged over about 0.1 eV, is highest (2.71) at the lower end of that range. Within 1.5 eV of the Fermi level it is lowest (0.20) at +0.50 eV.", "The remaining notes are on the crystal's structure and ground state.", "The magnetic order is undecided, since the lowest states are too close to rank with confidence."]}, "run_times": {"this_property": ["Our DFT code, r²SCAN single point with density of states (16 atoms, 300 k-points, 1,620-point k-mesh for the density of states, spin-polarised): 78 s on 16 vCPUs (AMD EPYC)."]}}